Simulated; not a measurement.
{"formula": "Rb2ZnSbH", "space_group": "P2_1/m", "property": "spin–orbit splittings at the band edges", "method": {"name": "r²SCAN with spin–orbit coupling", "program": "dft", "known_error": "In our tests on 11 semiconductors with no atom heavier than tellurium, r²SCAN's split-off energies were typically 5% under the measured ones (in Carrier and Wei, arXiv:cond-mat/0403409), while its gaps are usually too narrow, and its spin splittings have had only one test against measurement (Sakano et al., arXiv:1205.3005)."}, "notes": ["The bands, and so the gap, were made self-consistent with spin–orbit coupling, with no atom moved.", "The crystal has an inversion, which with time reversal keeps every level twofold, so no band's spins are split.", "Coordinates of k are in the reciprocal axes of the conventional cell.", "The remaining notes are on the crystal's structure and ground state.", "The gap in r²SCAN+rVV10 is typically 20 to 30% too narrow, by our tests."], "structure": {"cell": {"a": 7.315, "b": 4.475, "c": 10.129, "beta": 108.95}, "sites": [["Rb", "2e", 0.1963, 0.25, 0.4029], ["Rb", "2e", 0.2147, 0.25, 0.9585], ["Zn", "2e", 0.5479, 0.25, 0.7622], ["Sb", "2e", 0.645, 0.25, 0.2846], ["H", "2e", 0.7902, 0.25, 0.8267]], "relaxed_in": "r²SCAN+rVV10", "starting_structure": "a calculated one from the Alexandria database"}, "values": {"r²SCAN_gap_without_the_coupling_eV": 1.91, "r²SCAN_gap_with_the_coupling_eV": 1.89, "valence_top_at": "near k = (0.5, 0.41, 0)", "conduction_bottom_at": "near k = (0.21, 0, 0.21)", "valence_spin_splitting_meV": 0, "valence_spin_splitting_coefficient_α_eV_Å": 0, "conduction_spin_splitting_meV": 0, "conduction_spin_splitting_coefficient_α_eV_Å": 0}, "ground_state": {"method": "r²SCAN+rVV10", "program": "dft", "energy_above_hull_meV_per_atom": 26, "magnetic_order": "none"}, "notes_on_the_results": {"notes": ["Without the coupling, neither edge is a threefold level that lies clear of the other bands, so no split-off energy is given."]}, "run_times": {"this_property": ["r²SCAN single point, 2 runs (10 atoms): 8 s (36 k-points) and 18 s (120 k-points) on 4 vCPUs (Intel Xeon).", "r²SCAN single point with band energies (10 atoms, 36 k-points, bands at 80 k-points): 12 s on 16 vCPUs (Intel Xeon).", "r²SCAN single point with band energies, 2 runs (10 atoms, 36 k-points): 13 s (bands at 15 k-points) and 24 s (bands at 60 k-points) on 4 vCPUs (Intel Xeon).", "r²SCAN+SOC single point with band energies (10 atoms, 36 k-points, with a search for the band edges over many further k-points): 13 s on 16 vCPUs (Intel Xeon).", "Together these used 11 vCPU-minutes."]}}